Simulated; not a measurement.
{"formula": "FrZnCrF6", "space_group": "Imma", "property": "Bader charges", "method": {"name": "r²SCAN+U (U = 1 eV on Cr), with Bader's analysis of the density", "program": "our DFT code", "known_error": "In our tests on over 100 crystals, our DFT code's and VASP's mean charges of an element differed by 0.01 e in the median, and by about 0.3 e at most, in perchlorates, where our DFT code's match a calculation with all the electrons."}, "notes": ["A Bader charge is not an oxidation state: in a salt it's usually smaller, and in an alloy it also counts how the atoms share the space.", "Our own script averages the atoms' charges, and gives any maximum of the density on a bond between two like atoms of a non-metal or metalloid to those atoms.", "The values leave out spin–orbit coupling.", "The remaining notes are on the crystal's structure and ground state.", "Nearly all the compounds of Fr from which the hull is built are copies of like elements' compounds, so a missing competing phase is likelier than usual.", "In our tests on five chlorides and bromides, the gap in r²SCAN with a U was up to 1.5 eV too narrow. We have tested no fluoride, whose gap may be several eV too narrow.", "r²SCAN+U can choose the wrong magnetic order, or give one to a crystal that really has none."], "values": {"mean_charges_e": {"Fr": 0.96, "Zn": 1.54, "Cr": 2.07, "F": -0.76}, "mean_basin_volumes_Å3": {"Fr": 40.3, "Zn": 8.4, "Cr": 7.4, "F": 14.0}}, "structure": {"cell": {"a": 7.33, "b": 7.333, "c": 10.456}, "sites": [["Fr", "4e", 0, 0.25, 0.6213], ["Zn", "4c", 0.25, 0.25, 0.25], ["Cr", "4a", 0, 0, 0], ["F", "4e", 0, 0.25, 0.3207], ["F", "4e", 0, 0.25, 0.9407], ["F", "16j", 0.1857, 0.0488, 0.122]], "relaxed_in": "r²SCAN+U (U = 1 eV on Cr)", "starting_structure": "a guess, made by putting other elements into another crystal's structure, with its cell estimated from like compounds, by learned potentials and a fit to DFT's volumes"}, "ground_state": {"method": "r²SCAN+U", "program": "our DFT code", "energy_above_hull_meV_per_atom": 0, "magnetic_order": "antiferromagnetic"}, "run_times": {"this_property": ["Our DFT code, r²SCAN+U single point with Bader charges (18 atoms, 5×5×5 k-mesh, spin-polarised): 16 s on 16 vCPUs (AMD EPYC)."]}}